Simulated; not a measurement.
{"formula": "Cr2SnTeO8", "space_group": "Cmmm", "property": "surface energy and band edges", "of": {"face": "(1 3 0)", "terminations": ["2 O, with SnTe at 1.21 Å beneath it as cut", "2 O, with 2 O at 0.23 Å, 2 Cr at 0.40 Å and 2 O at 0.81 Å beneath it as cut"]}, "method": {"name": "r²SCAN+U (U = 1 eV on Cr) on a slab", "program": "dft"}, "notes": ["The cut isn't flat, but goes round some atoms.", "The cut breaks 9.5 Cr–O (2.00 Å), 1.6 Sn–O (2.00 Å) and 1.6 Te–O (1.92 Å) bonds per nm², for the two new faces together.", "The slab's two sides differ, so its energy and stress are their means, and any pair of numbers is in the order of the terminations.", "With a U, the d or f electrons at a face may have several states, and no other was sought.", "The slab is bare and stoichiometric. A learned potential (PET-OMat) chose its cut.", "The values leave out spin–orbit coupling.", "The remaining notes are on the crystal's structure and ground state.", "In our tests on oxides, the gap in r²SCAN with a U missed measured ones by 0.5 eV on average, and was about as often too wide as too narrow.", "r²SCAN+U can choose the wrong magnetic order, or give one to a crystal that really has none."], "caution": "Some of these results are doubtful; see the notes after them.", "structure": {"cell": {"a": 6.409, "b": 6.563, "c": 6.199}, "sites": [["Cr", "4k", 0, 0, 0.2492], ["Sn", "2b", 0.5, 0, 0], ["Te", "2c", 0.5, 0, 0.5], ["O", "4g", 0.1885, 0, 0], ["O", "4h", 0.2008, 0, 0.5], ["O", "8n", 0, 0.3051, 0.2651]], "relaxed_in": "r²SCAN+U (U = 1 eV on Cr)", "starting_structure": "a calculated one from the Alexandria database", "slab": {"atoms": 192, "thickness_A": 16.6, "surface_cell": {"a": 10.16, "b": 12.4, "gamma": 90.0}}}, "values": {"mean_surface_energy_J_per_m2": null, "ionisation_energy_eV": null, "electron_affinity_eV": null}, "ground_state": {"method": "r²SCAN+U", "program": "dft", "energy_above_hull_meV_per_atom": 44, "magnetic_order": "antiferromagnetic"}, "notes_on_the_results": {"notes": ["As cut, the slab has an electric field inside, from a polar cut or from charge that passes between its sides, and it wasn't relaxed. Another termination of this face needn't have one. Such a field tilts a slab's levels, and makes its energy depend on its thickness. So its figures are unreliable, and none is given as a value."], "on_the_method": {"known_error": "None applies, since it gives no value."}}, "run_times": {"this_property": ["The learned potential PET-OMat, first guess at the structure, which DFT may not use (24 atoms): 13 s on 4 vCPUs (AMD EPYC).", "The learned potential PET-OMat, screening and relaxations of candidate slabs, 6 runs: from 10 s (at most 96 atoms) to 4.3 min (at most 200 atoms, 5 faces) on 16 vCPUs, summing to 15 min.", "r²SCAN+U relaxation in a fixed cell, 6 runs (spin-polarised, cell with vacuum): from 60 s (96 atoms, 4 k-points, 5 steps) to 5.4 min (144 atoms, 6 k-points, 5 steps) on 16 vCPUs, summing to 16 min.", "r²SCAN+U single point, 15 runs (spin-polarised): from 12 s (24 atoms, 72 k-points) to 7.6 min (24 atoms, 960 k-points) on 16 vCPUs, summing to 35 min.", "r²SCAN+U single point (192 atoms, 30 k-points, spin-polarised, cell with vacuum): 8.4 min on 32 vCPUs (AMD EPYC).", "r²SCAN+U single point with band energies, 3 runs (144 atoms, spin-polarised, cell with vacuum): from 5.6 min (9 k-points, bands at 13 k-points) to 11 min (16 k-points, bands at 10 k-points) on 16 vCPUs (Intel Xeon), summing to 26 min.", "r²SCAN+U single point with band energies (24 atoms, 30 k-points, bands at 1 k-point, spin-polarised): 11 s on 4 vCPUs (AMD EPYC).", "HSE06 single point with band energies (24 atoms, 30 k-points, bands at 2 k-points, spin-polarised): 59 s on 16 vCPUs (Intel Xeon).", "HSE06 single point, 3 runs (96 atoms, 4 k-points, spin-polarised, cell with vacuum): 8.4 to 9.2 min each on 16 vCPUs (Intel Xeon), summing to 27 min.", "Together these used 36 vCPU-hours.", "These runs were for 4 cuts of its faces together."]}}